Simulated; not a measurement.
{"formula": "Li8NbO6", "space_group": "P-1", "property": "lattice thermal conductivity", "of": {"temperature_K": 300}, "method": {"name": "the phonons' Boltzmann equation with three-phonon, four-phonon and isotope scattering but none by spins, and wave-like tunnelling between branches, on forces from r²SCAN", "program": "The DFT code, phono3py 4.13 and FourPhonon 1.3, with our own scripts for the force constants", "known_error": "Our test against measurement left out runs that failed such a check."}, "notes": ["The crystal is taken as perfectly ordered, and any mixing of its elements on one kind of site, as in a solid solution, would usually lower the conductivity, and greatly if their masses differ widely.", "The forces are those of the antiferromagnetic state that was calculated, at 0 K. Heat that the spins carry is left out, and so is their scattering of phonons. That scattering would lower the lattice's part, above all where the spins are disordered. In our test at 300 K, MnF₂, MnO and MnTe, and NiO and Fe₂O₃ with a U, came out at 0.7 to 1.4 times their measured conductivities, but Cr₂O₃ at 3.4 times.", "An element's sites are numbered in the order in which the structure lists them.", "Wavevectors q are in the reciprocal axes of the conventional cell.", "The remaining notes are on the crystal's structure and ground state.", "r²SCAN can choose the wrong magnetic order, or give one to a crystal that really has none."], "caution": "Some of these results are doubtful; see the notes after them.", "structure": {"cell": {"a": 5.331, "b": 5.453, "c": 5.923, "alpha": 91.2, "beta": 115.75, "gamma": 119.01}, "sites": [["Li", "2i", 0.1286, 0.2356, 0.6372], ["Li", "2i", 0.2632, 0.4962, 0.3672], ["Li", "2i", 0.2994, 0.6317, 0.9748], ["Li", "2i", 0.4115, 0.8973, 0.646], ["Nb", "1a", 0, 0, 0], ["O", "2i", 0.1297, 0.9055, 0.7539], ["O", "2i", 0.1565, 0.7626, 0.2436], ["O", "2i", 0.4812, 0.391, 0.2404]], "relaxed_in": "r²SCAN", "starting_structure": "a calculated one from the Open Quantum Materials Database"}, "values": {"conductivity_W_per_m_K": null}, "ground_state": {"method": "r²SCAN", "program": "dft", "energy_above_hull_meV_per_atom": 57, "magnetic_order": "antiferromagnetic"}, "notes_on_the_results": {"notes": ["The conductivity isn't settled, since the fitted force constants miss the cubic forces by 26.2%, where the limit is 25%. That is a failure of the fit, which in a magnet or a metal can come of the electrons changing their state as the atoms move.", "The solution itself came to 4.30 W/(m K), as a mean over directions. That and the figures below may be far off, and count as no values. The force constants were fitted to the forces in 70 randomly displaced supercells, with Born charges found by perturbation theory with PBEsol+U, on the crystal as relaxed in that, with a U of 3.5 eV on Nb.", "By direction, the solution came to 4.10 W/(m K) along a, 4.24 along b and 4.53 along c.", "The heat capacity is 3.46 MJ/(m³ K). In displacements as large as classical thermal motion's, the cubic forces are 18% of the harmonic ones. The strongest bonds set that figure, which says little of a loosely held atom. Over all the modes, most of which carry little heat, the phonons' widths are on average 4.4% of their frequencies. Four-phonon collisions make 12% of the scattering of those that carry the heat.", "Half of the heat is carried by phonons below 84 cm⁻¹, and nine tenths below 278, in a spectrum that reaches 761. Half is carried by free paths of over 20 nm, in modes that hold 0.48% of the heat capacity. Half is carried by phonons that are faster than 4.6 km/s, and half by those that live longer than 3.5 ps. These medians follow whichever modes still carry the heat, so more scattering can raise them.", "By frequency, in steps of 50 cm⁻¹ from zero, the shares of the heat are 19, 39, 24, 4, 2, 3, 2 and 2%, with 5% above 400. By branch, counted from the lowest at each wavevector, the first 6 carry 23, 33, 28, 1, 1 and 1%, and the other 39 together 13%.", "These are the 8 modes with the largest shares of the heat on this mesh of 567 wavevectors, each with its number of equivalent wavevectors, its frequency, speed and lifetime, and their joint share: branch 3 at q = (0, 1/9, 0), ×2, 63 cm⁻¹, 7.9 km/s, 10 ps, 3.5%; branch 3 at q = (1/9, 0, 0), ×2, 70 cm⁻¹, 7.3 km/s, 9.1 ps, 2.7%; branch 2 at q = (1/9, −1/9, 0), ×2, 41 cm⁻¹, 5.0 km/s, 18 ps, 2.7%; branch 2 at q = (0, 1/9, 0), ×2, 39 cm⁻¹, 5.6 km/s, 14 ps, 2.4%; branch 3 at q = (0, 0, 1/7), ×2, 73 cm⁻¹, 7.6 km/s, 6.8 ps, 2.4%; branch 3 at q = (1/9, −1/9, 0), ×2, 65 cm⁻¹, 7.5 km/s, 7.3 ps, 2.4%; branch 3 at q = (0, 1/9, −1/7), ×2, 84 cm⁻¹, 7.8 km/s, 5.7 ps, 1.9%; branch 3 at q = (1/9, 0, −1/7), ×2, 75 cm⁻¹, 7.9 km/s, 4.8 ps, 1.9%. The modes nearest Γ also stand for the longer waves that the mesh misses, so their shares, and those of the lowest frequencies, depend on the mesh.", "It would be 12% higher without four-phonon scattering, the same with one isotope of each element, and the same by relaxation times. Tunnelling between modes gives 21% of it, or 0.89 W/(m K), which is left out of the shares of the heat above. Our own correction for the longest sound waves, which phono3py's mesh samples poorly, gives 14% of the conductivity. In grains of 100 nm, whose walls scatter every phonon, it is 3.54 W/(m K), or 82% as much. That includes 0.89 W/(m K) of tunnelling, which was calculated again with the walls' scattering added to the modes' widths. Of the heat in those grains, tunnelling aside, half is carried below 100 cm⁻¹ and nine tenths below 325, and the lowest three branches carry 79%. With tunnelling, the conductivity within such a grain is 3.40 W/(m K) along a, 3.44 along b and 3.77 along c. Tunnelling isn't calculated again for the mean values without four-phonon scattering and with one isotope of each element, but is held at 0.89 W/(m K).", "By the fitted force constants, the lowest optical mode at Γ is 189 cm⁻¹, with 76% of its kinetic energy on Li (65% on Li3) and 24% on O (20% on O3); and the lowest mode of the waves that double the cell, at q = (1/2, 1/2, 0), is 102 cm⁻¹, moving the atoms mostly along c, with 55% of its kinetic energy on Nb, 24% on O (12% on O1) and 21% on Li (10% on Li3). A mode can be low because its atoms are heavy, so these shares needn't show which atom is held most loosely.", "At 300 K its phonons are strongly damped. Heat then also shifts their frequencies, which is left out, and can change the value by a third or more.", "A separate calculation of its harmonic spectrum, by frozen waves, found no imaginary mode at its own wavevectors.", "The remaining notes are on the crystal's structure and ground state.", "The crystal's relaxation began in space group R-3 with 15 atoms in the primitive cell, and didn't keep that symmetry.", "Without a U, the gap in r²SCAN of a compound with moments on an open d shell can be several times too narrow."]}, "run_times": {"this_property": ["Drawing of randomly displaced supercells: 4 s on 4 vCPUs (AMD EPYC).", "r²SCAN single point, 74 runs (spin-polarised): from 19 s (90 atoms, 2×2×2 k-mesh) to 4.1 min (150 atoms, 18 k-points) on 16 vCPUs, summing to 64 min.", "PBEsol+U single point, 3 runs (30 atoms, spin-polarised): from 7 s (36 k-points) to 16 s (144 k-points) on 16 vCPUs (AMD EPYC), summing to 31 s.", "PBEsol+U search for the lowest filling of the orbitals (30 atoms, 12 k-points, spin-polarised, light settings): 48 s on 4 vCPUs (AMD EPYC).", "PBEsol+U relaxation (30 atoms, 36 k-points, spin-polarised, 7 steps): 15 s on 16 vCPUs (AMD EPYC).", "PBEsol+U single point with band energies, 3 runs (30 atoms, 144 k-points, spin-polarised): from 22 s (bands at 30 k-points) to 39 s (bands at 147 k-points) on 16 vCPUs (AMD EPYC), summing to 86 s.", "PBEsol+U DFPT permittivity and Born charges with their ground state (30 atoms, 60 k-points, further k-points of its own for the field's response, spin-polarised): 49 s on 16 vCPUs (AMD EPYC).", "phono3py and FourPhonon, phonon Boltzmann transport with three-phonon scattering and randomly sampled four-phonon processes, after a fit of force constants to given forces (15 atoms, 567 three-phonon q-points): 8.7 min on 16 vCPUs (Intel Xeon).", "Together these used 20 vCPU-hours."]}}